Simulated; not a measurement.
{"formula": "Ca6Ag5Ga", "space_group": "Cmmm", "property": "optical response and colour of a metal", "method": {"name": "r²SCAN", "program": "dft", "known_error": "In our tests on 21 metals, its reflectance near 633 nm missed the measured one by 4 percentage points in the median, but by 19 to 28 in copper, TiN and AuAl₂, and in an earlier test by 38 in VN."}, "notes": ["The spectrum is that of independent particles, without local fields or spin–orbit coupling. The free electrons' damping isn't calculated, but taken as 0.1 eV. The transitions between bands are smeared by 0.1 eV, and their lifetimes, which would smooth peaks and dips, are left out.", "A reflectance is a flat surface's at normal incidence, and the colour is that of its mirror reflection in daylight. They and ε are means over polarisations. The film is free-standing and has that mean ε, and the sunlight is AM1.5G. The sphere is far smaller than the wavelength, and a value for a range is a mean over photon energy.", "r²SCAN puts the filled d bands of Ag too high, so any transitions from them begin too low, in a true metal by some tenths of an eV.", "The lowest plasmon is taken as the first energy at which ε₁ rises through zero with an ε₂ under 2, or under 5 if that zero is sharp. The strongest peak of energy loss can lie far higher."], "structure": {"cell": {"a": 5.205, "b": 15.593, "c": 7.376}, "sites": [["Ca", "4k", 0, 0, 0.254], ["Ca", "8n", 0, 0.3348, 0.254], ["Ag", "2b", 0.5, 0, 0], ["Ag", "4i", 0, 0.1679, 0], ["Ag", "4j", 0, 0.1656, 0.5], ["Ga", "2c", 0.5, 0, 0.5]], "relaxed_in": "r²SCAN", "starting_structure": "a calculated one from the Alexandria database"}, "values": {"unscreened_plasma_energy_of_free_electrons_eV": 4.51, "least_unscreened_plasma_energy_over_polarisations_eV": 4.04, "polarisation_of_plasmon_and_onset": "along c", "lowest_plasmon_eV": 7.08, "interband_onset_eV": null, "reflectance_percent": {"450 nm": 43, "550 nm": 60, "633 nm": 70, "650 nm": 71}, "permittivity_at_633_nm": {"ε1": -7.7, "ε2": 5.8}, "interband_ε2": {"0.5 eV": 97, "0.75 eV": 39, "1 eV": 14, "1.25 eV": 7.4, "1.5 eV": 6.4, "2 eV": 5.3, "3 eV": 5.1, "5 eV": 3.5}, "plasmonic_quality_−ε1/ε2_at_633_nm": 1.3, "colour_CIELAB": {"L*": 81, "a*": 1, "b*": 15, "C*": 15}, "sunlight_absorbed_by_an_opaque_piece_percent": 29, "daylight_through_a_10_nm_film_percent": 54, "width_of_hyperbolic_range_eV": 0.0, "absorption_of_a_small_sphere_in_water_um2_per_um3": {"400 to 700 nm": 44, "700 to 1350 nm": 5.4}, "mean_interband_ε2_from_800_to_2500_nm": 26}, "ground_state": {"method": "r²SCAN", "program": "dft", "energy_above_hull_meV_per_atom": 33, "magnetic_order": "none"}, "notes_on_the_results": {"notes": ["The free electrons' plasma energy is 4.51 eV (4.2 along a, 4.0 along b and 5.2 along c). The plasmon is given for light polarised along c, where the crystal conducts best. That polarisation's ε₁ first rises through zero at 4.15 eV, but with an ε₂ of 3.3 that is too damped to count as a plasmon. With such a loss a zero counts only if its width is under a fifth of its energy, and this one's width is 2.11 eV. The lowest zero that is sharp, or has little loss, is the plasmon at 7.08 eV. By axis, the lowest plasmons are: 7.19 eV (a zero at 4.16 eV is too damped) along a, none under 8 eV (a zero at 4.11 eV is too damped) along b and 7.08 eV (a zero at 4.15 eV is too damped) along c.", "Up to 8 eV, the mean ε₂ of the transitions between bands has a local peak of 4.3 at 4.6 eV. For light polarised along c, the ε₂ of the transitions between bands is already over 1 at 0.3 eV, the lowest energy that is looked at, so no onset is given. A clear window, in which it stays under 1 just above the plasmon, is looked for only where the plasmon lies under 5 eV.", "At 633 nm, by axis, ε is −8.1 + 4.6i along a, −8.0 + 4.7i along b and −7.0 + 8.1i along c. Depending on the polarisation, it reflects 74% along a, 73% along b and 62% along c, a contrast of 11 points by the unrounded values.", "Between 0.5 and 5 eV, a small sphere of it in water absorbs with its most prominent peak at 3.72 eV, where its cross-section for each volume is 86 μm² per μm³ and ε is −1.8 + 3.8i for the polarisation that absorbs most. The sphere's plasmon needs ε₁ near −3.5 and a small ε₂.", "From 5.54 eV to 6.25 eV, ε₁ is negative for one polarisation and positive for another, and that is the widest of several such stretches. But to count as hyperbolic it has to be larger in size than ε₂ in both, and no such range is 0.05 eV wide. Within that stretch it comes nearest at 6.00 eV, where ε is 0.08 + 3.2i along a, −0.15 + 3.4i along b and 0.00 + 3.1i along c."]}, "run_times": {"this_property": ["r²SCAN single point with independent-particle optics (12 atoms, 192 k-points, 96-point k-mesh for the optics, 199 bands, k·p interpolation between the k-points): 2.4 min on 4 vCPUs (AMD EPYC)."]}}